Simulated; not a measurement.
{"formula": "Y6NiCu2", "space_group": "Immm", "property": "Bader charges", "method": {"name": "r²SCAN, with Bader's analysis of the density", "program": "our DFT code", "known_error": "In our tests on over 100 crystals, our DFT code's and VASP's mean charges of an element differed by 0.01 e in the median, and by about 0.3 e at most, in perchlorates, where our DFT code's match a calculation with all the electrons."}, "notes": ["Sites are numbered by element in the order of the structure's list, and are given only where an element's atoms differ by 0.05 e or more.", "A Bader charge is not an oxidation state: in a salt it's usually smaller, and in an alloy it also counts how the atoms share the space.", "Our own script averages the atoms' charges, and gives any maximum of the density on a bond between two like atoms of a non-metal or metalloid to those atoms.", "Electrons between the atoms, as in an electride, count as an atom's unless the density has a maximum there.", "The remaining notes are on the crystal's structure and ground state.", "r²SCAN can give a metal moments that are too large, or that the real one lacks, and can choose the wrong order."], "values": {"mean_charges_e": {"Y": 1.03, "Ni": -2.6, "Cu": -1.79}, "charges_of_unlike_sites_e": {"Y1": 1.17, "Y2": 1.14, "Y3": 0.78, "Ni1": -2.52, "Ni2": -2.68, "Cu1": -1.84, "Cu2": -1.74}, "mean_basin_volumes_Å3": {"Y": 22.0, "Ni": 36.0, "Cu": 27.0}}, "structure": {"cell": {"a": 9.638, "b": 9.557, "c": 9.633}, "sites": [["Y", "8l", 0, 0.3282, 0.3012], ["Y", "8m", 0.1735, 0, 0.2568], ["Y", "8n", 0.1815, 0.2605, 0], ["Ni", "2a", 0, 0, 0], ["Ni", "2d", 0.5, 0, 0.5], ["Cu", "4e", 0.3483, 0, 0], ["Cu", "4h", 0, 0.1184, 0.5]], "relaxed_in": "r²SCAN", "starting_structure": "a calculated one from the Alexandria database"}, "ground_state": {"method": "r²SCAN", "program": "our DFT code", "energy_above_hull_meV_per_atom": 68, "magnetic_order": "ferromagnetic"}, "run_times": {"this_property": ["Our DFT code, r²SCAN single point with Bader charges (18 atoms, 192 k-points, spin-polarised): 2.6 min on 16 vCPUs (Intel Xeon)."]}}